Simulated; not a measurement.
{"formula": "In2Se2S", "space_group": "C2/m", "property": "lattice thermal conductivity", "of": {"temperature_K": 300}, "method": {"name": "the phonons' Boltzmann equation with three-phonon, four-phonon and isotope scattering, and wave-like tunnelling between branches, on forces from r²SCAN+rVV10", "program": "The DFT code, phono3py 4.13 and FourPhonon 1.3, with our own scripts for the force constants", "known_error": "In our test of r²SCAN+rVV10 near 300 K on 14 crystals of layers or chains, and none of molecules, it was typically a factor of 1.4 from the measured value, and mostly too high."}, "notes": ["The crystal is taken as perfectly ordered, and any mixing of its elements on one kind of site, as in a solid solution, would usually lower the conductivity, and greatly if their masses differ widely.", "The conductivity is a mean over directions, for the perfect lattice as it is at 0 K, whether or not that survives to this temperature.", "The force constants were fitted to the forces in 142 randomly displaced supercells, with Born charges found by perturbation theory with r²SCAN.", "Across weak bonds the value is the least sure: in three layered crystals, other random supercells moved it by 11 to 24%, and the ratio of the best direction to the worst by up to 37%.", "The strongest bonds set the cubic forces' share, which says little of a loosely held atom.", "The carriers' medians are weighted by the heat that each mode carries, and that of the free path needn't be the product of the other two. These medians follow whichever modes still carry the heat, so more scattering can raise them.", "The carriers' speed along a direction is only its part that way, and the figures that name no direction are of the mean.", "Branches are counted from the lowest at each wavevector.", "The phonons' mesh has 918 wavevectors, and a listed mode's share of the heat is that of all its equivalent wavevectors together. The modes nearest Γ also stand for the longer waves that the mesh misses, so their shares, and those of the lowest frequencies, depend on the mesh.", "Tunnelling between branches is in the conductivity, and is left out of the shares of the heat and of the medians.", "An element's sites are numbered in the order in which the structure lists them.", "Wavevectors q are in the reciprocal axes of the conventional cell.", "The remaining notes are on the crystal's structure and ground state.", "The gap in r²SCAN+rVV10 is typically 20 to 30% too narrow, by our tests."], "caution": "The crystal's structure or ground state is in some doubt; see the notes after the results.", "values": {"conductivity_W_per_m_K": 2.4, "conductivity_by_axis_W_per_m_K": {"a": 0.68, "b": 3.8, "c": 2.6}, "isotopically_pure_conductivity_W_per_m_K": 2.4, "conductivity_in_100_nm_grains_W_per_m_K": 1.7, "conductivity_by_axis_within_one_100_nm_grain_W_per_m_K": {"a": 0.45, "b": 2.9, "c": 1.6}, "frequency_below_which_heat_is_carried_in_100_nm_grains_cm-1": {"50%": 40, "90%": 95}, "percent_of_heat_by_the_lowest_three_branches_in_100_nm_grains": 57, "lattice_thermal_diffusivity_mm2_per_s": 1.6, "isochoric_heat_capacity_MJ_per_m3_K": 1.45, "heat_carriers": {"median_free_path_nm": 32, "median_speed_km_per_s": 1.7, "median_lifetime_ps": 16, "percent_of_heat_capacity_that_carries_half_the_heat": 1.5}, "heat_carriers_along_the_best_direction": {"median_speed_km_per_s": 1.5, "median_lifetime_ps": 13, "percent_of_heat_capacity_that_carries_half_the_heat": 1.5}, "heat_carriers_along_the_worst_direction": {"median_speed_km_per_s": 1.1, "median_lifetime_ps": 36, "percent_of_heat_capacity_that_carries_half_the_heat": 0.15}, "frequency_below_which_heat_is_carried_cm-1": {"50%": 32, "90%": 74}, "percent_of_heat_by_frequency_cm-1": {"0 to 20": 22, "20 to 40": 39, "40 to 60": 24, "60 to 80": 6, "80 to 100": 2, "100 to 120": 1, "120 to 140": 1, "over 140": 5}, "percent_of_heat_by_branch": {"1": 18, "2": 26, "3": 22, "4": 10, "5": 7, "6": 2, "7 to 30": 15}, "modes_that_carry_the_most_heat": [{"branch": 3, "at": "q = (0, 0, 1/9)", "equivalent_wavevectors": 2, "frequency_cm-1": 21, "speed_km_per_s": 3.8, "lifetime_ps": 62, "percent_of_heat": 2.6}, {"branch": 3, "at": "q = (1/3, 0, 1/9)", "equivalent_wavevectors": 2, "frequency_cm-1": 20, "speed_km_per_s": 3.6, "lifetime_ps": 56, "percent_of_heat": 1.9}, {"branch": 2, "at": "q = (0, 1/17, 1/9)", "equivalent_wavevectors": 4, "frequency_cm-1": 18, "speed_km_per_s": 2.4, "lifetime_ps": 53, "percent_of_heat": 1.5}, {"branch": 2, "at": "q = (1/3, 1/17, 1/9)", "equivalent_wavevectors": 4, "frequency_cm-1": 19, "speed_km_per_s": 2.4, "lifetime_ps": 58, "percent_of_heat": 1.5}, {"branch": 3, "at": "q = (0, 1/17, 0)", "equivalent_wavevectors": 2, "frequency_cm-1": 20, "speed_km_per_s": 3.6, "lifetime_ps": 43, "percent_of_heat": 1.4}, {"branch": 3, "at": "q = (0, 1/17, 1/9)", "equivalent_wavevectors": 4, "frequency_cm-1": 25, "speed_km_per_s": 3.1, "lifetime_ps": 29, "percent_of_heat": 1.4}, {"branch": 3, "at": "q = (1/3, 0, −1/9)", "equivalent_wavevectors": 2, "frequency_cm-1": 23, "speed_km_per_s": 3.4, "lifetime_ps": 43, "percent_of_heat": 1.2}, {"branch": 2, "at": "q = (0, 1/17, 0)", "equivalent_wavevectors": 2, "frequency_cm-1": 9, "speed_km_per_s": 1.9, "lifetime_ps": 130, "percent_of_heat": 1.2}], "heat_capacity_weighted_anharmonic_linewidth_percent_of_frequency": 3.3, "cubic_forces_at_classical_thermal_displacements_percent_of_harmonic": 20, "four_phonon_percent_of_heat_carrying_phonons_scattering": 8, "tunnelling_percent_of_conductivity": 5}, "structure": {"cell": {"a": 20.118, "b": 3.967, "c": 6.797, "beta": 88.14}, "sites": [["In", "4i", 0.1189, 0, 0.4444], ["In", "4i", 0.3357, 0, -0.0011], ["Se", "4i", 0.1009, 0, 0.8141], ["Se", "4i", 0.4396, 0, 0.7226], ["S", "4i", 0.2209, 0, 0.2099]], "relaxed_in": "r²SCAN+rVV10", "starting_structure": "a calculated one from the Alexandria database"}, "ground_state": {"method": "r²SCAN+rVV10", "program": "dft", "energy_above_hull_meV_per_atom": 45, "magnetic_order": "none"}, "notes_on_the_results": {"notes": ["The conductivity would be 10% higher without four-phonon scattering, and 4% lower in the relaxation-time approximation.", "Our own correction for the longest sound waves, which phono3py's mesh samples poorly, gives 9% of the conductivity.", "The grains' walls are taken to scatter every phonon. The conductivity in grains includes 0.13 W/(m K) of tunnelling, which was calculated again with the walls' scattering added to the modes' widths. The values by axis within one grain include tunnelling.", "Tunnelling isn't calculated again for the mean values without four-phonon scattering and with one isotope of each element, but is held at 0.13 W/(m K).", "By the fitted force constants, the lowest optical mode at Γ is 23 cm⁻¹, with 56% of its kinetic energy on In (40% on In1 and 16% on In2) and 41% on Se (27% on Se2 and 13% on Se1); and the lowest mode of the waves that double the cell, at the zone-boundary point q = (1, 0, 0), is 13 cm⁻¹, moving the atoms mostly along c, with 57% of its kinetic energy on In (29% on In1 and 28% on In2) and 35% on Se (19% on Se1 and 16% on Se2). Under 40 cm⁻¹ the fit can be off by tens of cm⁻¹, and can hide a weak instability. A mode can be low because its atoms are heavy, so these shares needn't show which atom is held most loosely.", "A separate calculation of its harmonic spectrum, by frozen waves, found no imaginary mode at its own wavevectors.", "The remaining notes are on the crystal's structure and ground state.", "The crystal's relaxation moved far from the starting structure."]}, "run_times": {"this_property": ["Drawing of randomly displaced supercells: 1 s on 4 vCPUs (Intel Xeon).", "r²SCAN+rVV10 single point, 146 runs: from 9 s (30 atoms, 10 k-points) to 52 s (50 atoms, 24 k-points) on 16 vCPUs (AMD EPYC), summing to 42 min.", "r²SCAN DFPT permittivity and Born charges with their ground state (10 atoms, 60 k-points, further k-points of its own for the field's response): 71 s on 16 vCPUs (AMD EPYC).", "phono3py and FourPhonon, phonon Boltzmann transport with three-phonon scattering and randomly sampled four-phonon processes, after a fit of force constants to given forces (10 atoms, 918 three-phonon q-points): 5.7 min on 16 vCPUs (AMD EPYC).", "Together these used 13 vCPU-hours."]}}